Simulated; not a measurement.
{"film": "amorphous In–Ga–Zn oxide (In:Ga:Zn = 1:2:1)", "defect": "one added H", "method": "Plane-wave PAW DFT in VASP 6.6.1, with the potentials In_d, Ga_d_GW, Zn, O and H, at 450 eV, in a periodic amorphous cell of about 72 metal atoms, made self-consistent at the one k-point (¼, ¼, ¼). Each run begins with a rough one in PBEsol, which in a charged cell gives a BRMIX warning, as it starts from neutral atoms. Every run is a single point at a structure that r²SCAN relaxed in our DFT code, in a cell that a learned potential had quenched. A defect's structure is a minimum from a search about one site. It needn't be the lowest there, nor its charge the stable one. The cell has one defect for about 100 O, and a uniform background cancels any charge. Its O are matched to the perfect film's by the least movement, which also names any vacant site, and a distance from the defect is from the nearest of that site and its H. r²SCAN and LAK are meta-GGAs, and HSE06 is a screened hybrid. A shift is a core electron's binding energy, as XPS sees it, less its element's mean in the perfect cell. An initial-state shift has no hole, and is that of the depth of r²SCAN's 1s level, for the metals too. A shift with the hole comes from the cost in total energy of taking an electron from one atom's O 1s, In 3d, Ga 2p or Zn 2p shell and out of the cell, while the valence electrons relax, without spin, and the atoms and the other core electrons are held. That cost less the 1s level's depth is set against its mean over eight O, or two atoms of that metal, drawn at random from the perfect cell, and the difference is added to the initial-state shift. A defect's cell is aligned with the perfect one on the levels of the half of the atoms that lie furthest from the defect. The atoms described are any hydroxyl's O, the nearest metal to any H on metal and, where electrons are trapped, the nearby metal or pair of metals whose spheres gain most s electrons in r²SCAN. Beside an H, those must also match the metals that hold the electrons in our DFT code. If that leaves no O or no metal, the most changed one is added, which is that within 4 Å whose 1s level the defect moves most, up or down. In, Ga and Zn count as bonded to O within 2.65, 2.35 and 2.5 Å, and to H within 2.45, 2.2 and 2.25, and H to O within 1.3.", "film's_making": "The film is modelled by 8 cubic, periodic and stoichiometric cells of 171 atoms, with no surface and no hydrogen of their own. A learned potential cooled each from a melt, at 10 K/ps from 1,900 to 700 K, at no pressure. r²SCAN relaxed the cells to zero pressure, though a cube keeps a shear stress of about 1 GPa, and aged them: it put a vacancy (neutral, and +2) or a proton at each O, or a hydride beside each metal atom, relaxed, undid that and relaxed again, and kept any form that was over 0.04 eV lower with no O–O or metal–metal bond. A wider search can still find lower ones. A sputtered or ALD film isn't made so, and its structure may differ.", "known_errors": "An initial-state shift can have the wrong sign beside a defect: in our first 450 or so defects, r²SCAN's hole added 0.4 to 1.0 eV at a hydroxyl, and took 0.3 to 1.0 eV from a metal with trapped electrons, 0.2 ± 0.1 from a hydride's metal and 0.1 ± 0.2 from an O beside a vacancy. Beside a charged defect that was alone, with no free carriers, the shifts would be roughly 0.2 eV higher for each positive charge and lower for each negative one, which can be 100% of them, and that isn't added. The few drawn atoms leave the zero of the shifts with a hole unsure by about 0.04 eV, or 8% of a shift of 0.5 eV. In five defects' cells, a cutoff of 600 eV or four k-points moved r²SCAN's shifts by at most 0.01 eV, or 2% of their mean size. Between gases, such shifts were within about 5% of those of PySCF with all electrons, though each metal had only two or three gases. No larger cell was tried, and no second code has repeated a film.", "lab_check": "Against hydroxyls' measured O 1s shifts in eight crystalline hydroxides and oxyhydroxides, r²SCAN's were 14% (0.16 eV) off on average, mostly too small, which passes our bar of 25%. LAK's and HSE06's were 12% off. In amorphous InGaZnO₄, ZnGa₂O₄ and ZnAl₂O₄, seven separations of O 1s from a metal's line, less the same in that metal's own oxide, were 92% (0.23 eV) off in r²SCAN, which misses that bar, though the sources themselves scatter by 0.1 to 0.3 eV. The shifts of metal–metal bonds in GaSe and InSe had the right sign and were 33% too small, but are too few for a test. No shift at a vacancy or a hydride was checked.", "series": "XPS shifts: added H atoms in amorphous In–Ga–Zn oxide (In:Ga:Zn = 1:2:1)", "cell": {"name": "cell 1, site 118", "atoms_with_no_defect": "In18 Ga36 Zn18 O99", "side_Å": 12.86, "film's_density_g/cm³": 5.66}, "charge": "−1", "hydrogen_is": "H on metal", "atoms_within_4_Å_of_the_defect_or_described_below,_by_their_numbers_in_this_cell,_xyz_in_Å": "H 171: 0.00 0.00 0.00; Ga 26: 0.67 -0.59 -1.30; Zn 66: -1.27 -1.21 1.07; O 155: 0.10 -0.21 2.38; O 161: -1.83 -1.54 -0.82; O 135: 0.09 1.79 -1.98; Ga 35: 0.16 1.70 2.15; O 88: 2.35 0.33 -1.49; O 72: 1.65 -2.10 -0.91; O 118: 1.73 2.20 0.89; Ga 32: 2.90 0.95 0.17; O 145: -0.87 2.79 1.00; O 81: -0.01 -1.05 -2.94; Ga 19: 1.73 -1.16 2.44; O 169: -3.12 0.18 1.00; Ga 40: -3.26 -0.38 -0.99; In 10: 0.43 3.38 -0.55; O 86: 3.10 -0.19 1.63; O 116: 1.36 -2.80 1.73; Zn 64: -2.70 2.10 1.15; O 115: -3.02 1.43 -1.68; Ga 53: -1.60 -2.04 -2.73; O 149: -1.52 -2.87 1.97; Ga 24: -1.53 2.24 -2.69; O 148: -1.61 1.66 3.11", "about_this_form": ["This form came from a search for H on metal, which usually isn't the lowest at this charge: in r²SCAN a hydroxyl beside a metal–metal bond is often lower.", "The film doesn't go back once this defect is undone, so its changes include a lasting rearrangement."], "atoms": [{"line": "O 1s of atom 155", "is": "the most changed O within 4 Å", "neighbours_(and_how_many_O_each_metal_has)": "Ga at 1.89 Å (4 O), Ga at 1.93 Å (5 O), Zn at 2.15 Å (4 O), Zn at 2.22 Å (4 O)", "from_the_defect_Å": 2.39, "in_the_perfect_film": "Ga at 1.85 Å (4 O), Ga at 1.85 Å (5 O), Zn at 1.96 Å (4 O)", "moved_from_there_Å": 0.62, "initial-state_shift_in_r²SCAN_eV": 0.5, "of_which_the_change_from_the_perfect_film_eV": 0.43, "shift_with_the_hole_eV": {"r²SCAN": 0.31, "LAK": 0.28, "HSE06": 0.32}}, {"line": "Ga 2p of atom 26", "is": "the nearest metal to an H on metal", "neighbours": "O at 1.84, 1.85 and 1.92 Å; H at 1.58 Å; nearest metal Zn at 3.00 Å", "from_the_defect_Å": 1.58, "in_the_perfect_film": "O at 1.86, 1.87, 1.92, 1.98 and 2.28 Å; nearest metal Zn at 3.04 Å", "moved_from_there_Å": 0.21, "initial-state_shift_in_r²SCAN_eV": -0.42, "of_which_the_change_from_the_perfect_film_eV": -0.39, "shift_with_the_hole_eV": {"r²SCAN": -0.61, "LAK": -0.61, "HSE06": -0.67}}], "other_atoms_within_4_Å": {"columns": "the atom (and its neighbours), its distance from the defect in Å, its initial-state shift in r²SCAN, and the change in that from the perfect film, in eV", "rows": ["Zn 66 (4 O and 1 H, was 4 O) 2.05 0.29 0.48", "O 161 (Ga2Zn) 2.52 -0.48 -0.37", "O 135 (In2Ga, was In2Ga2) 2.67 -0.09 -0.28", "Ga 35 (5 O) 2.75 0.11 0.31", "O 88 (InGa2Zn) 2.80 0.02 -0.13", "O 72 (Ga2Zn) 2.82 -1.00 -0.06", "O 118 (InGa2Zn) 2.93 0.14 0.15", "Ga 32 (4 O) 3.06 0.11 0.20", "O 145 (InGaZn2) 3.09 0.10 -0.01", "O 81 (InGa2) 3.13 -0.44 -0.23", "Ga 19 (4 O) 3.21 0.22 0.40", "O 169 (InGaZn2) 3.28 0.66 -0.02", "Ga 40 (5 O) 3.43 -0.01 -0.28", "In 10 (6 O) 3.45 -0.29 -0.12", "O 86 (Ga2Zn) 3.51 0.29 0.19", "O 116 (Ga3) 3.56 -0.07 0.06", "Zn 64 (4 O) 3.61 0.43 -0.11", "O 115 (Ga3) 3.74 0.75 0.01", "Ga 53 (5 O, was 4 O) 3.77 -0.10 -0.19", "O 149 (InGaZn) 3.79 -0.85 -0.14", "Ga 24 (5 O) 3.81 0.30 0.00", "O 148 (InGaZn2) 3.87 -0.17 -0.14"]}, "initial-state_shifts_in_r²SCAN_of_the_cell's_99_O": {"mean_change_from_the_perfect_film_of_the_14_within_4_Å_eV": -0.04, "greatest_eV": {"here": 0.75, "at_the_same_sites_in_the_perfect_film": 0.74}, "number_over_+0.8_eV": {"here": 0, "at_the_same_sites_in_the_perfect_film": 0}}, "rough_addition_to_the_shifts_beside_the_defect_if_it_were_alone,_with_no_background_or_free_carriers,_as_a_point_charge_in_the_film's_calculated_static_permittivity_eV": -0.21, "mean_seconds_for_one_hole_on_16_vCPUs,_with_the_last_two_starting_from_r²SCAN's_orbitals": {"the start in PBEsol": 244, "r²SCAN": 418, "LAK": 442, "HSE06": 2476}, "run_times": ["r²SCAN ground state, with core levels and field gradients, in VASP, 2 runs (171 to 172 atoms): 694 to 1,039 s each on 16 vCPUs (AMD EPYC).", "single points with a core hole in r²SCAN, then LAK, then HSE06, in VASP, 2 runs (172 atoms): 3,197 to 3,963 s each on 16 vCPUs (AMD EPYC).", "LAK ground state, with core levels and field gradients, in VASP (172 atoms): 850 s on 16 vCPUs (Intel Xeon).", "HSE06 ground state, with core levels and field gradients, in VASP (172 atoms): 4,333 s on 16 vCPUs (AMD EPYC)."]}